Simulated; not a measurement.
{"formula": "ZrTiRu", "space_group": "P4/nmm", "property": "electric field gradients and quadrupole couplings", "method": {"name": "r²SCAN", "program": "dft", "known_error": "In our tests on 74 crystals, 83 quadrupole couplings of various elements lay typically 10% from the measured ones, and within 25% four times in five, though small ones can be far off."}, "notes": ["The gradients are for atoms at rest. Vzz is the tensor's principal value of largest size. A coupling is the size of eQVzz/h, for the isotope's tabulated quadrupole moment Q (Stone, IAEA, INDC(NDS)-0833, 2021)."], "caution": "Some of these results are doubtful; see the notes after them.", "values": {"sites": {"Zr": {"Vzz_1e21_V_per_m2": 1.05, "asymmetry": 0.0, "isotope": "91Zr", "quadrupole_coupling_size_MHz": 4.45, "highest_NQR_line_MHz": 1.34}, "Ti": {"Vzz_1e21_V_per_m2": 0.65, "asymmetry": 0.0, "Vzz_axis": "along c", "isotope": "49Ti", "quadrupole_coupling_size_MHz": 3.87, "highest_NQR_line_MHz": 0.83}, "Ru": {"Vzz_1e21_V_per_m2": 0.23, "asymmetry": 0.0, "isotope": "101Ru", "quadrupole_coupling_size_MHz": 2.61, "highest_NQR_line_MHz": 0.782}}}, "structure": {"origin_choice": 2, "cell": {"a": 3.171, "c": 10.227}, "sites": [["Zr", "2c", 0.25, 0.25, 0.106], ["Ti", "2c", 0.25, 0.25, 0.4126], ["Ru", "2c", 0.25, 0.25, 0.7254]], "relaxed_in": "r²SCAN", "starting_structure": "a calculated one from the Alexandria database"}, "ground_state": {"method": "r²SCAN", "program": "dft", "energy_above_hull_meV_per_atom": 93, "magnetic_order": "none"}, "notes_on_the_results": {"notes": ["At Zr and Ru, a coarser mesh of k-points may change the gradient by up to a quarter, or by 0.04 × 10²¹ V/m² where it is small."]}, "run_times": {"this_property": ["r²SCAN single point with electric field gradients (6 atoms, 3,888 k-points): 6 s on 16 vCPUs (AMD EPYC).", "r²SCAN single point with electric field gradients (6 atoms, 1,800 k-points): 23 s on 4 vCPUs (Intel Xeon).", "Together these used 3.1 vCPU-minutes."]}}